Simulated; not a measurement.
{"material": "amorphous Si₆₁Ti₂₅Al₈Zr₆ oxide", "nominal_atomic_percent": {"Al": 2.7, "O": 66.22, "Si": 20.61, "Ti": 8.45, "Zr": 2.03}, "how_its_cells_were_made": "The learned potential PET-MAD-S 1.6 cooled 6 melts of about 100 atoms (starting temperature 4000 to 4400 K) at 89 to 98 K/ps, with its pressure corrected to DFT's, to 45% of their starting temperature, and then to 300 K in a few ps. VASP, in r²SCAN+rVV10 without spin, then relaxed each glass's atoms and volume at 0 K. Springs kept the hot anions from pairing. So fast a quench leaves more disorder than a real glass has, and the composition may really crystallise or unmix.", "cell": "Number 5 of 6. One cell's values scatter about the glass's.", "atoms_in_the_cell": {"Al": 4, "O": 66, "Si": 20, "Ti": 8, "Zr": 2}, "structure": {"method": "A learned potential's quench, last relaxed in r²SCAN+rVV10 by our DFT code.", "cubic_cell_side_angstrom": 11.125, "positions_angstrom": {"Al": [[2.13, 4.04, 1.82], [10.25, 7.6, 0.87], [9.19, 6.59, 9.12], [10.27, 7.1, 3.55]], "O": [[3.28, 10.53, 4.98], [4.73, 5.44, 9.76], [4.81, 6.72, 4.64], [7.82, 5.59, 9.55], [7.32, 10.9, 4.64], [9.74, 1.9, 8.49], [2.02, 7.72, 8.55], [8.91, 10.56, 8.7], [2.77, 3.27, 3.29], [0.89, 4.11, 7.32], [5.66, 3.44, 10.79], [7.49, 2.54, 4.73], [0.44, 9.89, 0.66], [4.38, 9.07, 6.85], [0.22, 3.5, 9.84], [10.74, 5.85, 8.94], [6.2, 6.9, 0.42], [7.12, 1.67, 1.24], [0.4, 3.46, 2.04], [7.0, 6.09, 3.25], [8.13, 1.07, 6.7], [4.84, 0.88, 6.61], [0.66, 6.96, 0.48], [2.53, 5.71, 1.84], [4.75, 9.73, 0.45], [11.1, 8.28, 7.07], [9.2, 2.25, 10.94], [0.29, 0.99, 10.41], [3.93, 2.52, 8.85], [3.29, 7.38, 11.09], [6.94, 5.59, 5.75], [9.12, 4.36, 3.08], [0.22, 5.75, 3.42], [2.59, 10.91, 10.64], [2.53, 5.34, 5.1], [0.01, 3.27, 4.46], [8.74, 7.48, 7.7], [2.25, 5.04, 9.3], [6.7, 9.11, 9.79], [2.6, 7.94, 5.36], [2.55, 1.89, 5.73], [7.55, 4.72, 1.03], [9.33, 7.89, 10.5], [4.94, 3.85, 4.72], [4.5, 1.4, 4.01], [0.53, 9.78, 9.25], [6.8, 9.8, 7.04], [4.67, 1.19, 0.39], [9.72, 0.97, 4.68], [9.2, 6.69, 2.04], [5.18, 3.13, 2.17], [4.73, 7.96, 9.07], [9.05, 9.41, 5.87], [2.14, 8.43, 2.1], [2.83, 3.37, 0.37], [6.91, 8.22, 4.87], [0.97, 10.8, 3.07], [9.72, 7.08, 5.15], [3.84, 6.24, 7.09], [4.76, 10.98, 9.18], [8.48, 10.74, 0.28], [10.7, 8.51, 2.52], [7.04, 1.3, 8.98], [6.11, 3.25, 7.29], [1.93, 9.92, 7.07], [9.63, 1.11, 2.04]], "Si": [[8.44, 0.94, 8.25], [10.74, 4.3, 3.21], [3.04, 9.35, 6.03], [2.15, 7.08, 1.11], [1.01, 10.69, 10.48], [6.43, 6.68, 4.66], [9.63, 8.01, 6.47], [4.2, 11.0, 10.74], [8.58, 1.16, 0.82], [8.13, 5.43, 2.32], [1.09, 8.91, 8.0], [0.9, 9.47, 2.17], [3.47, 6.56, 5.52], [8.16, 1.11, 5.11], [5.7, 2.34, 0.87], [10.45, 2.18, 9.91], [0.69, 4.68, 8.83], [4.35, 2.93, 3.52], [7.47, 9.57, 5.57], [3.79, 0.89, 5.37]], "Ti": [[6.53, 5.28, 10.69], [8.39, 9.54, 10.06], [3.74, 3.84, 10.07], [5.48, 9.51, 8.21], [5.42, 1.76, 8.11], [5.03, 8.07, 10.9], [6.5, 3.81, 5.65], [3.4, 6.58, 8.8]], "Zr": [[1.69, 3.67, 5.59], [11.01, 1.35, 3.32]]}}, "density": {"method": "The volume that VASP's r²SCAN+rVV10 gave after the learned potential's quench.", "known_error": "It was 4% from the measured density (root mean square) in 45 oxide glasses and dense films.", "g_per_cm3": 2.76}, "thermal_conductivity": {"method": "Calculated by the harmonic theory of Allen and Feldman, in r²SCAN+rVV10 without spin, by our plane-wave PAW DFT code. That relaxed the cell's atoms again at its volume, to 0.003 eV/Å, and found its force constants by perturbation theory, at 500 eV and Γ. They were interpolated to 4×4×4 wavevectors, with the long-ranged forces of the Born charges. A mode's diffusivity sums its couplings to the others by the heat flux, and we gave that sum's delta function a Gaussian's standard deviation of 1.4 meV, which is four spacings of the lower half of the modes. The modes have Bose–Einstein statistics, and the structure is frozen at every temperature. Anharmonicity, the long free paths of sound waves, any electrons' heat and a film's interfaces are left out.", "known_error": "It usually reads low, and it failed its check on films. For about 55 bulk oxide glasses at room temperature, it gave a median 0.8 of the measured value, and 0.65 to 1.1 for eight in ten. About a quarter of those were measured as diffusivities, which we multiplied by our own heat capacities. For 19 oxide and nitride films the median was 0.8 too, but that range was 0.5 to 1.6, and it predicted the changes between one laboratory's films no better than assuming none. In–Zn and In–Ga–Zn oxides read 0.45 to 0.75, and no oxide of Hf or Zr could be checked. Other temperatures are nearly unchecked, and the cold values can be much lower still, as Si₃N₄'s was at 100 K.", "at_300_k_w_per_m_k": 0.887, "along_x_y_and_z_at_300_k_w_per_m_k": [0.955, 0.901, 0.805], "by_temperature_w_per_m_k": {"100 K": 0.452, "150 K": 0.622, "200 K": 0.739, "250 K": 0.823, "300 K": 0.887, "400 K": 0.974, "500 K": 1.03, "600 K": 1.06}}, "dielectric_response": {"method": "Perturbation theory in r²SCAN+rVV10 by our DFT code, on a shifted 2×2×2 mesh, with the ions' part from the harmonic modes at Γ. One soft mode can dominate that part in a cell.", "known_error": "These weren't themselves checked against measurements. In 356 oxide cells both constants were a median 2% above those of a method in VASP, whose static constant erred by about 25% against measured oxides. That one was 1.6 to 1.8 times too high for five of nine films with much La or Zr, and only 0.4 to 0.6 of the four highest measured constants, those of Nb₂O₅, SrTa₂O₆, LaLuO₃ and a bismuth borate.", "electronic_dielectric_constant": 2.8, "static_dielectric_constant": 6.55, "mean_born_charges_e": {"Al": 2.9, "O": -1.86, "Si": 3.5, "Ti": 4.01, "Zr": 4.41}}, "run_times": ["r²SCAN+rVV10 relaxation, perturbation theory with a field and Allen–Feldman sums in our DFT code (100 atoms): 454 s on 16 vCPUs (AMD EPYC)."]}